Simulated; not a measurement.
{"formula": "CsDyS2", "space_group": "P6_3/mmc", "property": "refractive index and optical absorption", "method": {"name": "r²SCAN+rVV10 by independent particles, moved to HSE06's gap, without excitons, local fields, phonons or spin–orbit coupling", "program": "our DFT code"}, "notes": ["The 4f electrons of Dy are held in the core, so every transition from or to them is missing, and the real crystal can absorb light below these onsets.", "The onsets share the error of HSE06's gap. In our tests on six semiconductors with 4f electrons in the core, HSE06's gap was narrower than the measured one, mostly an edge of absorption, by 0.35 eV on average and by up to 0.6.", "The remaining notes are on the crystal's structure and ground state.", "Dy is calculated as trivalent, with its 4f electrons held in the core, so their moment and levels are left out. Its PAW file is pslibrary's, regenerated with an added f projector that was set by agreement with VASP.", "The gap in r²SCAN+rVV10 is usually too narrow, but the 4f levels that are left out, above all Pr's and Tb's, can really lie inside a wide gap, and make the real one narrower still."], "structure": {"cell": {"a": 4.051, "c": 16.008}, "sites": [["Cs", "2c", "1/3", "2/3", 0.25], ["Dy", "2a", 0, 0, 0], ["S", "4f", "1/3", "2/3", 0.5916]], "relaxed_in": "r²SCAN+rVV10", "starting_structure": "a calculated one from the Materials Project"}, "values": {"refractive_index_at_long_wavelengths": 2.18, "electronic_permittivity": 4.75, "refractive_index_at_589_nm": 2.28, "refractive_index_at_589_nm_by_polarisation": {"across c": 2.3, "along c": 2.23}, "birefringence_at_long_wavelengths": 0.051, "birefringence_at_589_nm": 0.063, "abbe_number": 16, "onset_of_direct_absorption_at_1_per_μm_eV": 3.74, "onset_above_band_gap_eV": 0.67, "onset_of_direct_absorption_at_10_per_μm_eV": 3.9, "direct_absorption_at_589_nm_per_μm": 0, "efficiency_of_an_ideal_solar_cell_0.5_μm_thick_by_direct_absorption_percent": 0.3}, "ground_state": {"method": "r²SCAN+rVV10", "program": "our DFT code", "energy_above_hull_meV_per_atom": 0, "magnetic_order_without_4f_moments": "none"}, "notes_on_the_results": {"notes": ["Every transition is moved up by 0.65 eV, which makes the least direct gap 3.74 eV, as in HSE06. The band gap in HSE06 is 3.07 eV, and without phonons nothing is absorbed between the two.", "The transition across r²SCAN+rVV10's least direct gap, at M, is allowed: its Kane energy 2|p|²/m is 2.56 eV, as a mean over polarisations (2.2 across c and 3.2 along c). That is summed over the 2 transitions within about 0.03 eV of the lowest.", "Up to 11 eV, the mean ε₂, smoothed, has peaks of 5.1 at 4.6 eV, 8.5 at 7.1 eV and 8.0 at 7.9 eV.", "Sunlight (AM1.5G) offers 1.5 mA/cm² above the band gap of 3.07 eV, of which a film 500 nm thick on a mirror, with no reflection at its front, absorbs 0.1 by direct transitions. With only the radiative loss of a perfect absorber with that gap, a film's efficiency would be 0.3%. With so indirect a gap a real film also absorbs with a phonon's help, as silicon does, and could be far more efficient."], "on_the_method": {"known_error": "We have no test with 4f electrons held in the core, and in our tests on 54 other crystals with direct gaps over 1.2 eV, it missed the refractive index measured below the gap by 3% on average."}}, "run_times": {"this_property": ["Our DFT code, HSE06 single point (8 atoms, 72 k-points): 26 s on 16 vCPUs (AMD EPYC).", "Our DFT code, r²SCAN+rVV10 single point with independent-particle optics, 2 runs (8 atoms, 98 k-points): 13 s (1 k-point for the optics, 28 empty bands) and 1.9 min (51 empty bands) on 4 vCPUs (AMD EPYC).", "Together these used 16 vCPU-minutes."]}}